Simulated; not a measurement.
{"formula": "CsSr(CO3)2", "space_group": "C2/c", "property": "electric field gradients and quadrupole couplings", "method": {"name": "r²SCAN", "program": "dft", "known_error": "In our tests on 74 crystals, none a known magnet or with a U, 83 quadrupole couplings lay typically 10% from the measured ones, but small ones can be far off, and in four salts with nearly degenerate d orbitals Fe's Mössbauer splittings were mostly 1.6 to 3 times too large."}, "notes": ["The gradients are for atoms at rest. Vzz is the tensor's principal value of largest size. A coupling is the size of eQVzz/h, for the isotope's tabulated quadrupole moment Q (Stone, IAEA, INDC(NDS)-0833, 2021). A site's number counts its element's sites in the structure's order.", "The gradients are those of the magnetic state, whose order, uneven filling of the orbitals or slight distortion can give a site a gradient or an asymmetry that the structure's symmetry forbids. Where it makes a site's atoms differ, the largest is given. An NQR line leaves out the hyperfine field of that order, which would split it.", "The remaining notes are on the crystal's structure and ground state.", "r²SCAN can give a metal moments that are too large, or that the real one lacks, and can choose the wrong order."], "caution": "Some of these results are doubtful; see the notes after them.", "structure": {"cell": {"a": 9.364, "b": 10.197, "c": 7.61, "beta": 112.64}, "sites": [["Cs", "4e", 0, 0.1195, 0.25], ["Sr", "4e", 0, 0.6088, 0.25], ["C", "8f", 0.2264, 0.3822, 0.2486], ["O", "8f", 0.0946, 0.3809, 0.1077], ["O", "8f", 0.1793, 0.2124, 0.7256], ["O", "8f", 0.2413, 0.0207, 0.637]], "relaxed_in": "r²SCAN", "starting_structure": "a calculated one from the Alexandria database"}, "values": {"sites": {"Cs": {"Vzz_1e21_V_per_m2": 3.21, "asymmetry": 0.64, "isotope": "133Cs", "quadrupole_coupling_size_MHz": 0.267, "highest_NQR_line_MHz": 0.055}, "Sr": {"Vzz_1e21_V_per_m2": -2.99, "asymmetry": 0.35, "isotope": "87Sr", "quadrupole_coupling_size_MHz": 22.1, "highest_NQR_line_MHz": 3.64}, "C": {"Vzz_1e21_V_per_m2": 2.94, "asymmetry": 0.11}, "O1": {"Vzz_1e21_V_per_m2": 9.52, "asymmetry": 0.11, "Vzz_axis": "towards a neighbouring C", "isotope": "17O", "quadrupole_coupling_size_MHz": 5.89, "highest_NQR_line_MHz": 1.76}, "O2": {"Vzz_1e21_V_per_m2": 9.38, "asymmetry": 0.34, "Vzz_axis": "towards a neighbouring C", "isotope": "17O", "quadrupole_coupling_size_MHz": 5.81, "highest_NQR_line_MHz": 1.7}, "O3": {"Vzz_1e21_V_per_m2": 9.26, "asymmetry": 0.34, "Vzz_axis": "towards a neighbouring C", "isotope": "17O", "quadrupole_coupling_size_MHz": 5.73, "highest_NQR_line_MHz": 1.68}}}, "ground_state": {"method": "r²SCAN", "program": "dft", "energy_above_hull_meV_per_atom": 70, "magnetic_order": "ferromagnetic", "kind_of_order_is_decided_in_this_method": false}, "notes_on_the_results": {"notes": ["By Löwdin's projections, O1's p orbital along the axis of Vzz holds 1.44 electrons, and the two across it 1.67 each on average; O2's p orbital along the axis of Vzz holds 1.45 electrons, and the two across it 1.66 each on average; O3's p orbital along the axis of Vzz holds 1.45 electrons, and the two across it 1.66 each on average. These counts move charge from anions to cations, so they compare only between sites with like neighbours, and to about 0.03 electron. In our tests such counts followed large changes of a gradient, but not always those of about 10%.", "At Cs, Sr and C, a coarser mesh of k-points may change the gradient by up to a quarter, or by 0.04 × 10²¹ V/m² where it is small.", "The remaining notes are on the crystal's structure and ground state.", "The magnetic order is undecided, since a rougher run with opposed spins, which are slight within the atomic spheres, ended near or below parallel spins and wasn't followed up.", "The crystal's carriers and moments are those of holes in its anions' p bands. A functional without exact exchange spreads such holes too far, and so can a hybrid on the same symmetric structure. A real crystal would probably trap them, on single anions or in bonds between two, and not be a magnetic metal."]}, "run_times": {"this_property": ["r²SCAN single point with electric field gradients, 2 runs (20 atoms, spin-polarised): 85 s (294 k-points) and 1.8 min (567 k-points) on 16 vCPUs (Intel Xeon).", "r²SCAN single point (20 atoms, 294 k-points, spin-polarised): 2.1 min on 16 vCPUs (Intel Xeon).", "Together these used 86 vCPU-minutes."]}}